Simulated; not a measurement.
{"material": "amorphous SiO₂/largely crystalline HfO₂ with an oxide layer of 50% Ge and 50% Li, at 3.6×10¹⁴ cations/cm²", "family": "thinner and thicker dipole layers between amorphous silica and largely crystalline hafnia", "design": {"dopant": "Li", "codopant": "Ge", "share": 50, "cations": 4}, "added_cations_1e14_per_cm2": {"Ge": 1.81, "Li": 1.81}, "method": "Learned potentials made this structure. NEP89 quenched the two films, and PET-MAD relaxed them, and then, with every mass set to 25 u, melted the middle of the stack at 5000 K, held it at 3200 K for 4.5 ps, cooled it to 1400 K in 9 ps and then to 100 K, and relaxed it. r²SCAN at 500 eV (PAW, Γ point, dipole correction) then relaxed it for up to 12 steps, towards 0.12 eV/Å. Atoms tagged 0 stayed where the potentials put them, and those tagged 2 moved as one body. The undoped stacks' and crystalline oxides' values were calculated beforehand in the DFT code, with the same PAW files. A threshold shift is the vacuum step of a blank, which is the same stack with a layer of HfO₂, less this stack's. The blank's layer has as many cations as this one. What HSE06 adds to the blank is taken from a blank with eight. No cell was tested for whether bonds still join the silica to the hafnia.", "check_against_measurements": "At this dose the method failed its check. With La, Al and Y, mean shifts from the blank were 0.165 V off, where predicting no shift gives 0.166, though the three came out in the measured order. From the stack with no layer, which wasn't the check's zero, they were 0.05 V off. The measured values were interpolated or scaled from other doses, and the other elements and quantities are unchecked at this one. No measured shift was compared for Ge. No measured shift was compared for Li.", "limits": "There is no silicon channel, gate metal or fixed charge, and the layer was put at the interface by hand. The potentials have no explicit long-range electrostatics. PET-MAD's energies favour large dipoles more than r²SCAN's do, so it probably exaggerates differences between layers. The slab's free faces can set its gap. The melt's height is fixed by an assumed volume for each oxide, which the added thickness mostly repeats.", "note": "This is one small glass. Its step scatters from glass to glass by 0.6 to 1.2 V, depending on the layer, so only the mean of many is a prediction. A state's shares are as the DFT code divides it among the atoms, and another division would give other shares.", "zero_of_the_shifts": "The blank only adds HfO₂ to HfO₂, which should shift nothing, yet its vacuum step lies 0.21 ± 0.05 V from that of the stack with no layer, for an unknown cause. So the zero of these shifts is unsure by about that much, and those from the blank were mostly more negative than the measured ones.", "threshold_shift_of_all_cells_V": {"mean": -0.476, "standard_error": 0.076, "cells": 126, "mean_from_the_stack_with_no_layer": -0.257}, "r2SCAN": {"vacuum_step_hafnia_less_silica_eV": -1.011, "slab_gap_eV": 4.093, "highest_filled_state_shares": {"O": 0.96, "Si": 0.0, "Hf": 0.04, "Ge": 0.0, "Li": 0.0}, "lowest_empty_state_shares": {"O": 0.5, "Si": 0.02, "Hf": 0.41, "Ge": 0.05, "Li": 0.01}, "threshold_shift_V": -0.864, "largest_force_left_eV_per_angstrom": 0.104, "dopants": {"Ge": {"effective_coordination_number": 3.95, "oxygen_bond_angstrom": 1.76, "share_of_its_oxygens_on_Si": 0.38, "share_of_its_oxygens_on_Hf": 0.88}, "Li": {"effective_coordination_number": 2.91, "oxygen_bond_angstrom": 1.921, "share_of_its_oxygens_on_Si": 0.57, "share_of_its_oxygens_on_Hf": 0.71}}, "Si_O_Si_bridges": 42, "oxygens_on_one_Si": 12, "O_O_bonds": 0}, "structure_from_the_learned_potentials": {"cell_angstrom": [10.5, 10.5, 27.0], "elements": "O Si Si Si O O O Si O O O Si Si O Si O Si Si Si O Si O O Si O O O Si Si O O O O O Si O O Si O O Si O O O O Si O O Si O O O O Si O Si O O O Si Si O O Si O O O O O O O O Hf O O Hf O O O O Hf O O Hf Hf O Hf O O O Hf O Hf O O O O O Hf O Hf O O O Hf O O Hf O O Hf Hf O O Hf O O O O Hf Hf O O O O Hf O Hf O O Hf O O O Hf O O O Hf O Hf O O Hf Ge O Li Ge O O O Li O", "tags": "111000111110010001101110010110011100010110000011001010110000011100100001212122111212211222111112212121112212111121222211221111222212112222221121111111111", "positions_angstrom": [[7.129, 4.464, 11.079], [6.12, 3.266, 10.61], [6.312, 7.516, 9.044], [1.159, 3.825, 5.89], [6.919, 7.622, 5.906], [6.469, 1.469, 6.127], [9.876, 4.314, 9.898], [8.792, 4.485, 11.162], [1.724, 9.459, 13.029], [7.651, 0.268, 11.041], [4.418, 0.234, 11.054], [8.874, 3.632, 6.216], [10.361, 4.846, 8.391], [0.944, 1.496, 12.931], [3.841, 4.795, 5.694], [1.033, 4.197, 7.477], [7.846, 0.888, 6.805], [8.132, 1.186, 9.823], [4.134, 9.506, 10.06], [4.77, 3.497, 5.295], [7.554, 6.878, 11.644], [9.754, 1.2, 9.767], [2.245, 3.491, 11.158], [8.081, 8.376, 6.79], [1.217, 0.791, 8.127], [8.065, 8.369, 11.841], [1.856, 8.238, 7.308], [3.011, 8.568, 12.58], [0.36, 0.068, 9.298], [8.982, 2.022, 6.509], [10.392, 9.069, 8.76], [4.53, 4.679, 12.256], [5.452, 8.639, 9.776], [6.367, 6.645, 12.751], [2.26, 1.358, 7.024], [3.602, 4.779, 7.293], [3.718, 9.927, 8.518], [8.086, 9.879, 12.313], [2.317, 4.683, 5.102], [3.565, 2.292, 13.263], [5.659, 5.276, 13.253], [7.567, 8.204, 8.349], [1.594, 2.268, 5.876], [10.159, 4.002, 5.264], [4.715, 6.122, 5.372], [6.066, 3.047, 6.178], [3.159, 8.533, 10.955], [7.326, 2.548, 9.792], [0.318, 7.854, 7.783], [0.245, 6.421, 8.557], [1.046, 10.373, 10.757], [8.157, 9.908, 6.249], [4.99, 0.516, 14.972], [4.162, 3.597, 8.236], [9.618, 10.241, 12.758], [3.216, 3.687, 12.344], [7.372, 3.883, 5.654], [3.384, 2.216, 7.837], [7.768, 0.681, 8.39], [3.17, 9.232, 7.141], [5.41, 7.195, 6.382], [4.702, 3.651, 9.824], [6.912, 6.636, 10.199], [0.698, 0.02, 12.353], [5.585, 6.609, 7.897], [2.811, 0.039, 6.248], [5.849, 2.325, 11.899], [9.612, 7.793, 6.662], [8.996, 4.578, 7.538], [4.389, 8.449, 6.45], [5.712, 3.369, 7.75], [2.731, 7.042, 13.024], [4.263, 0.16, 21.47], [4.294, 8.133, 16.409], [5.735, 0.162, 20.085], [1.326, 0.258, 17.484], [2.97, 8.918, 21.842], [8.255, 7.16, 19.89], [8.914, 6.001, 11.747], [6.962, 10.178, 13.465], [5.043, 0.829, 12.844], [8.258, 3.661, 19.892], [6.911, 7.084, 15.698], [4.263, 3.661, 21.472], [6.847, 5.414, 20.376], [9.473, 5.59, 14.69], [1.79, 2.366, 14.586], [5.73, 7.162, 20.082], [0.164, 1.91, 21.893], [0.163, 8.912, 21.895], [5.752, 1.548, 16.6], [2.25, 3.681, 16.193], [8.171, 3.64, 17.853], [7.1, 1.976, 18.095], [1.594, 5.569, 18.158], [3.009, 0.162, 19.884], [5.411, 8.91, 21.898], [9.697, 6.592, 16.956], [9.515, 3.661, 21.473], [4.213, 5.509, 17.658], [1.596, 5.415, 20.371], [0.069, 3.338, 14.927], [9.929, 0.131, 17.002], [6.944, 5.276, 18.262], [1.6, 1.913, 20.369], [0.479, 7.164, 20.08], [4.71, 5.768, 14.595], [6.85, 1.911, 20.378], [5.134, 3.47, 16.409], [1.729, 2.017, 18.294], [5.517, 8.989, 15.177], [5.911, 5.381, 16.522], [5.735, 3.662, 20.085], [7.646, 4.326, 16.073], [1.599, 8.914, 20.368], [0.484, 0.163, 20.079], [0.161, 5.412, 21.895], [5.408, 5.412, 21.898], [4.224, 1.532, 17.73], [3.383, 3.371, 17.773], [9.513, 7.162, 21.472], [8.261, 0.155, 19.892], [10.051, 3.715, 17.537], [9.011, 8.592, 14.959], [1.794, 8.831, 18.119], [8.596, 10.442, 15.61], [3.007, 3.664, 19.888], [9.518, 0.159, 21.471], [8.221, 5.414, 21.846], [8.224, 1.914, 21.847], [8.604, 3.624, 14.297], [2.967, 5.417, 21.842], [4.353, 9.128, 13.365], [2.367, 4.423, 13.645], [6.848, 8.912, 20.375], [3.003, 7.171, 19.886], [0.482, 3.664, 20.08], [2.971, 1.914, 21.841], [4.26, 7.163, 21.47], [5.411, 1.911, 21.898], [0.463, 4.941, 16.363], [6.825, 10.033, 16.43], [8.221, 8.911, 21.848], [2.889, 7.091, 17.645], [2.93, 5.944, 14.326], [2.058, 6.425, 15.745], [0.553, 2.85, 11.437], [8.725, 6.972, 15.534], [8.082, 1.816, 15.094], [1.904, 0.767, 15.698], [9.228, 3.428, 12.305], [9.671, 7.241, 18.605], [6.734, 4.253, 13.771]]}, "structure_after_r2SCAN": {"cell_angstrom": [10.5, 10.5, 27.0], "elements": "O Si Si Si O O O Si O O O Si Si O Si O Si Si Si O Si O O Si O O O Si Si O O O O O Si O O Si O O Si O O O O Si O O Si O O O O Si O Si O O O Si Si O O Si O O O O O O O O Hf O O Hf O O O O Hf O O Hf Hf O Hf O O O Hf O Hf O O O O O Hf O Hf O O O Hf O O Hf O O Hf Hf O O Hf O O O O Hf Hf O O O O Hf O Hf O O Hf O O O Hf O O O Hf O Hf O O Hf Ge O Li Ge O O O Li O", "tags": "111000111110010001101110010110011100010110000011001010110000011100100001212122111212211222111112212121112212111121222211221111222212112222221121111111111", "positions_angstrom": [[7.144, 4.491, 11.032], [6.136, 3.292, 10.589], [6.312, 7.519, 9.039], [1.159, 3.825, 5.89], [6.919, 7.622, 5.906], [6.469, 1.469, 6.127], [9.895, 4.31, 9.89], [8.798, 4.506, 11.134], [1.741, 9.534, 13.032], [7.666, 0.302, 11.039], [4.473, 0.283, 11.013], [8.874, 3.632, 6.216], [10.361, 4.846, 8.391], [0.958, 1.572, 12.872], [3.841, 4.795, 5.694], [1.033, 4.197, 7.477], [7.846, 0.888, 6.805], [8.141, 1.206, 9.812], [4.157, 9.539, 10.05], [4.77, 3.497, 5.295], [7.595, 6.923, 11.613], [9.759, 1.216, 9.748], [2.255, 3.575, 11.088], [8.081, 8.376, 6.79], [1.217, 0.791, 8.127], [8.136, 8.404, 11.804], [1.856, 8.238, 7.308], [3.019, 8.64, 12.563], [0.356, 0.072, 9.291], [8.982, 2.022, 6.509], [10.392, 9.069, 8.76], [4.549, 4.748, 12.197], [5.451, 8.633, 9.78], [6.388, 6.719, 12.7], [2.26, 1.358, 7.024], [3.602, 4.779, 7.293], [3.718, 9.927, 8.518], [8.118, 9.909, 12.301], [2.317, 4.683, 5.102], [3.572, 2.367, 13.186], [5.668, 5.354, 13.197], [7.567, 8.204, 8.349], [1.594, 2.268, 5.876], [10.159, 4.002, 5.264], [4.715, 6.122, 5.372], [6.066, 3.047, 6.178], [3.148, 8.614, 10.94], [7.329, 2.563, 9.766], [0.318, 7.854, 7.783], [0.245, 6.421, 8.557], [1.04, 10.388, 10.749], [8.157, 9.908, 6.249], [5.027, 0.596, 14.917], [4.162, 3.597, 8.236], [9.634, 10.312, 12.762], [3.227, 3.764, 12.274], [7.372, 3.883, 5.654], [3.384, 2.216, 7.837], [7.768, 0.681, 8.39], [3.17, 9.232, 7.141], [5.41, 7.195, 6.382], [4.708, 3.661, 9.818], [6.95, 6.652, 10.179], [0.711, 0.081, 12.34], [5.585, 6.609, 7.897], [2.811, 0.039, 6.248], [5.89, 2.372, 11.895], [9.612, 7.793, 6.662], [8.996, 4.578, 7.538], [4.389, 8.449, 6.45], [5.712, 3.369, 7.75], [2.743, 7.108, 12.964], [4.308, 0.275, 21.379], [4.357, 8.197, 16.354], [5.78, 0.276, 19.994], [1.378, 0.365, 17.418], [3.015, 9.033, 21.751], [8.3, 7.274, 19.799], [8.933, 6.018, 11.718], [6.99, 10.186, 13.448], [5.051, 0.889, 12.818], [8.304, 3.775, 19.801], [6.946, 7.168, 15.599], [4.308, 3.776, 21.381], [6.892, 5.528, 20.285], [9.502, 5.676, 14.605], [1.807, 2.461, 14.524], [5.775, 7.277, 19.992], [0.209, 2.025, 21.802], [0.208, 9.027, 21.804], [5.786, 1.645, 16.542], [2.299, 3.788, 16.094], [8.218, 3.744, 17.778], [7.135, 2.085, 18.02], [1.641, 5.663, 18.075], [3.055, 0.277, 19.793], [5.456, 9.024, 21.807], [9.737, 6.696, 16.872], [9.56, 3.775, 21.382], [4.25, 5.59, 17.584], [1.642, 5.53, 20.28], [0.086, 3.423, 14.868], [9.982, 0.231, 16.921], [6.987, 5.381, 18.173], [1.645, 2.028, 20.278], [0.524, 7.279, 19.989], [4.723, 5.855, 14.529], [6.895, 2.026, 20.287], [5.176, 3.562, 16.319], [1.766, 2.134, 18.2], [5.578, 9.055, 15.122], [5.951, 5.472, 16.451], [5.78, 3.777, 19.994], [7.691, 4.422, 16.001], [1.644, 9.028, 20.277], [0.529, 0.278, 19.988], [0.207, 5.527, 21.804], [5.453, 5.527, 21.807], [4.259, 1.648, 17.667], [3.419, 3.495, 17.686], [9.558, 7.276, 21.381], [8.306, 0.27, 19.801], [10.093, 3.831, 17.47], [9.035, 8.677, 14.881], [1.838, 8.932, 18.035], [8.636, 10.524, 15.549], [3.053, 3.778, 19.797], [9.563, 0.274, 21.38], [8.266, 5.528, 21.755], [8.269, 2.028, 21.756], [8.624, 3.699, 14.245], [3.013, 5.532, 21.751], [4.368, 9.19, 13.334], [2.38, 4.503, 13.568], [6.894, 9.026, 20.284], [3.048, 7.286, 19.795], [0.528, 3.778, 19.989], [3.016, 2.029, 21.75], [4.305, 7.278, 21.38], [5.457, 2.026, 21.807], [0.492, 5.038, 16.283], [6.87, 10.114, 16.376], [8.266, 9.026, 21.757], [2.933, 7.191, 17.573], [2.946, 6.016, 14.264], [2.088, 6.523, 15.678], [0.567, 2.911, 11.367], [8.763, 7.058, 15.449], [8.098, 1.891, 15.026], [1.955, 0.87, 15.63], [9.23, 3.445, 12.266], [9.718, 7.362, 18.519], [6.746, 4.342, 13.725]]}, "run_times": ["melt and quench of 2 cells with the learned potential PET-MAD, 64 runs (153 atoms): 1,897 to 5,195 s each on 4 vCPUs (AMD EPYC, Intel Xeon).", "r²SCAN relaxation, 127 runs (153 atoms): 91 to 842 s each on 16 vCPUs (AMD EPYC, Intel Xeon).", "HSE06 single point, 4 runs (153 atoms): 380 to 517 s each on 16 vCPUs (AMD EPYC)."]}